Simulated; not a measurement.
{"formula": "HgTe", "space_group": "F-43m", "property": "the optical frequencies, with the atoms that move in each", "method": {"name": "lattice dynamics at Γ, starting from the crystal as relaxed in revTPSS", "program": "VASP 6.6.1", "run_in": "revTPSS", "as_run": ["VASP calculated the vibrations at Γ from displacements in revTPSS, for the relaxed crystal."], "in_general": "The harmonic frequencies at the zone centre of the primitive cell are calculated in the ground state's own method and magnetic order, for a metal or an insulator. They leave out the longitudinal shift, anharmonicity and the rest of the zone, so they can't show that a crystal is stable. Against 15 or more crystals' measurements, r²SCAN's and HSE06's highest frequency was typically 2 or 3% off, more if soft. Our DFT code gives the force constants, or VASP the forces on displaced atoms, from which our own scripts take them. The scripts impose the crystal's symmetry and the acoustic sum rule, and find the modes."}, "notes": ["VASP calculated the vibrations at Γ from displacements in revTPSS, for the relaxed crystal."], "values": {"lowest_optical_vibration_at_Γ_in_cm⁻¹": 98, "highest_vibration_at_Γ_without_the_longitudinal_shift_in_cm⁻¹": 98}, "structure": {"cell": {"a": 6.567}, "sites": [["Hg", "4a", 0, 0, 0], ["Te", "4c", 0.25, 0.25, 0.25]], "relaxed_in": "revTPSS", "starting_structure": "a measured one from the Crystallography Open Database"}, "notes_on_the_results": {"notes": ["Optical vibrations at Γ in cm⁻¹: 98 (×3). Its kinetic energy is 61% Te and 39% Hg.", "Each element's frequency in cm⁻¹, if one of its atoms moved in every primitive cell, all in step, with the other atoms held, as a root mean square over sites and directions: Hg 61 and Te 77. The root mean square of all the frequencies at Γ, with the three acoustic ones as zero, is 69 cm⁻¹."]}, "run_times": {"this_calculation": ["VASP, revTPSS forces in one displaced cell for Γ phonons, 2 runs (2 atoms, 14×14×14 k-mesh): 2.2 to 2.6 min each on 16 vCPUs."]}}